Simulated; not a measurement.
{"material": "amorphous Si₇₀C₁₃H₁₂N₅ at 2.350 g/cm³", "family": "covalent amorphous films", "design": {"base": "Si", "second": "C", "second_percent": 13, "third": "H", "third_percent": 12, "fourth": "N", "fourth_percent": 5, "packing": 99}, "nominal_atomic_percent": {"C": 13.0, "H": 12.0, "N": 5.0, "Si": 70.0}, "method": "One cell of this glass, which learned potentials quenched from the melt and DFT then relaxed. One cell's values scatter about the glass's. Springs hindered gas molecules from forming while it was hot, and where there is Si they also hinder any O from bonding to C or H. The density is an input. So fast a quench leaves far more dangling bonds than a real film has, and the composition may really crystallise or unmix. VASP then calculated the cells in r²SCAN+rVV10 at one k-point, without spin. A cell counts as relaxed if no force is over 0.15 eV/Å. A learned potential proposes how the ions follow a strain or a field, and directions in which it slides are pinned. That can leave one cell's modulus a fifth too high. The moduli are Voigt's averages, an upper bound. Neighbours are counted within 0.4 Å of the sum of their covalent radii but not across four-membered rings, and their means are over the atoms other than hydrogen. The mean bond length averages each kind of bond's median, and leaves out bonds to hydrogen. The formation energy is from the elements' crystals and molecules, whose runs had their own cutoff and k-meshes, with no correction. The electrons' responses are plain r²SCAN's. The spectrum is of independent electrons on a finer mesh, with the empty bands raised by HSE06's shift. The index is at 633 nm, from ε∞ in a finite field, with that spectrum's dispersion. A defect's absorption can pull a cell's index below √ε∞.", "check_against_measurements": {"summary": "Against measurements on deposited films, at their measured densities, this method's mean error, and its root-mean-square error in a change, were: Young's modulus 15% high and 31% (9 cases, and 4 with no value); index 31% high and 76% (10 cases, and 7 with no value); dielectric constant κ 4% low and 23% (13 cases, and 1 with no value). Over amorphous materials of all sorts, they were 1% high and 2% for 50 bond lengths, and 1% high and 13% for 53 coordination numbers. The index did no better than predicting no change. No formation energy or thermal conductivity was compared.", "properties": {"Young's modulus": {"bar": "missed, with an error in a change of 31%, against a bar of 22% and 143% for predicting no change", "least_change_taken_as_resolved": "37%"}, "dielectric constant κ": {"bar": "missed, with an error in a change of 23%, against a bar of 15% and 40% for predicting no change", "least_change_taken_as_resolved": "27%"}, "mean bond length": {"bar": "missed, with an error in a change of 2.7% among films, against a bar of 2% and 22% for predicting no change", "least_change_taken_as_resolved": "4%"}, "mean coordination number": {"bar": "missed, with an error in a change of 13% (15% among films), against a bar of 10% and 69% for predicting no change", "least_change_taken_as_resolved": "17%"}}, "failed": {"refractive index": "an error in a change of 76%, against a bar of 3.5% and 18% for predicting no change"}}, "atoms_in_the_cell": {"C": 14, "H": 13, "N": 5, "Si": 75}, "density_g_per_cm3": 2.35, "youngs_modulus_gpa": 133.611, "mean_coordination": 3.915, "mean_bond_length_angstrom": 2.172, "formation_energy_ev_per_atom": 0.135, "pressure_gpa": -1.113, "static_dielectric_constant": 14.606, "refractive_index": 3.667, "bulk_modulus_gpa": 82.409, "shear_modulus_gpa": 54.323, "electronic_dielectric_constant": 12.03, "hse06_gap_between_levels_at_gamma_ev": 0.817, "failures": [], "structure_from_the_learned_potential": {"cubic_cell_side_angstrom": 11.855, "positions_angstrom": {"C": [[10.127, 9.297, 5.941], [9.951, 0.453, 5.511], [5.188, 9.996, 5.988], [7.824, 10.259, 4.241], [0.831, 10.846, 6.484], [6.212, 8.866, 8.632], [7.434, 7.852, 6.181], [5.95, 7.474, 3.743], [7.847, 10.767, 7.155], [4.376, 7.027, 6.559], [6.498, 5.04, 5.592], [0.088, 8.377, 8.422], [9.488, 5.105, 6.104], [7.663, 5.954, 8.498]], "H": [[4.219, 5.451, 4.314], [4.56, 0.337, 7.658], [5.161, 9.54, 0.232], [6.367, 0.502, 5.426], [4.484, 10.245, 10.355], [7.826, 10.788, 9.909], [2.639, 1.285, 10.746], [7.635, 9.965, 1.569], [0.215, 5.09, 5.272], [7.291, 9.395, 11.53], [0.682, 0.996, 4.661], [0.723, 0.159, 9.386], [2.555, 4.162, 5.834]], "N": [[0.459, 1.885, 7.084], [9.018, 8.408, 8.511], [9.028, 7.582, 3.858], [10.869, 10.54, 3.363], [10.493, 11.047, 8.182]], "Si": [[3.971, 9.57, 1.12], [8.941, 0.968, 2.082], [1.82, 9.785, 5.246], [6.454, 4.531, 11.321], [7.847, 8.02, 11.474], [1.149, 7.991, 1.896], [6.615, 2.184, 4.04], [4.342, 8.269, 3.121], [7.289, 11.009, 2.564], [10.393, 7.744, 9.32], [2.214, 1.767, 7.384], [11.593, 2.963, 8.27], [3.247, 7.34, 9.646], [9.698, 10.64, 4.668], [2.815, 2.577, 3.311], [10.253, 8.386, 11.555], [9.524, 4.158, 4.454], [4.104, 10.569, 7.391], [1.062, 4.76, 8.996], [11.141, 6.033, 5.955], [9.725, 3.966, 7.563], [3.074, 3.65, 8.646], [4.532, 9.24, 9.256], [2.528, 7.516, 5.995], [5.376, 0.741, 8.972], [11.652, 6.719, 0.533], [10.191, 5.22, 1.402], [2.055, 4.728, 2.745], [9.624, 2.346, 0.188], [1.594, 9.033, 9.438], [11.832, 2.983, 0.571], [7.563, 7.705, 9.201], [4.047, 10.181, 4.467], [6.319, 2.663, 8.043], [0.788, 6.789, 7.584], [8.804, 4.445, 11.498], [6.229, 4.854, 9.0], [4.885, 11.363, 2.505], [6.911, 10.647, 8.749], [3.846, 2.061, 10.31], [10.54, 7.891, 4.75], [10.985, 11.681, 2.037], [4.85, 1.861, 2.38], [0.929, 4.89, 11.323], [4.718, 3.175, 0.338], [4.242, 5.821, 8.12], [7.107, 4.433, 3.907], [8.628, 9.041, 6.981], [11.123, 11.652, 9.706], [2.992, 4.923, 0.59], [11.838, 0.644, 5.92], [0.692, 1.752, 2.398], [7.814, 5.989, 6.582], [10.102, 1.824, 9.869], [1.76, 9.424, 0.063], [9.023, 1.79, 4.361], [8.792, 6.179, 2.91], [5.73, 8.38, 6.849], [8.537, 2.104, 8.158], [2.473, 6.89, 3.574], [11.356, 9.806, 7.267], [11.592, 3.955, 2.921], [3.287, 2.875, 5.59], [5.213, 6.258, 5.061], [11.437, 10.492, 11.823], [6.073, 6.627, 0.312], [9.258, 0.106, 7.247], [6.509, 6.189, 2.495], [3.78, 7.095, 0.057], [2.003, 11.216, 7.905], [9.347, 5.445, 9.328], [7.524, 8.336, 4.386], [6.771, 10.944, 5.666], [0.175, 9.216, 3.571], [5.671, 3.301, 5.89]]}}, "structure_relaxed_by_dft": {"cubic_cell_side_angstrom": 11.855, "positions_angstrom": {"C": [[10.132, 9.297, 5.928], [9.948, 0.482, 5.502], [5.193, 10.015, 6.011], [7.826, 10.289, 4.251], [0.822, 10.854, 6.478], [6.217, 8.879, 8.642], [7.433, 7.861, 6.171], [5.927, 7.516, 3.732], [7.858, 10.771, 7.158], [4.38, 7.037, 6.56], [6.498, 5.048, 5.594], [0.08, 8.388, 8.434], [9.477, 5.151, 6.113], [7.658, 5.952, 8.505]], "H": [[4.232, 5.438, 4.288], [4.559, 0.389, 7.62], [5.148, 9.542, 0.231], [6.333, 0.517, 5.477], [4.469, 10.231, 10.382], [7.863, 10.779, 9.921], [2.687, 1.174, 10.762], [7.635, 9.98, 1.556], [0.238, 5.104, 5.295], [7.279, 9.409, 11.523], [0.703, 1.025, 4.663], [0.77, 0.071, 9.31], [2.484, 4.116, 5.895]], "N": [[0.465, 1.887, 7.103], [9.006, 8.407, 8.503], [9.028, 7.616, 3.836], [10.867, 10.536, 3.357], [10.482, 11.056, 8.182]], "Si": [[3.993, 9.648, 1.159], [8.957, 0.995, 2.078], [1.82, 9.791, 5.239], [6.436, 4.504, 11.324], [7.842, 8.034, 11.482], [1.116, 7.952, 1.89], [6.605, 2.24, 4.023], [4.29, 8.298, 3.119], [7.312, 11.031, 2.558], [10.379, 7.772, 9.335], [2.218, 1.764, 7.416], [11.586, 3.005, 8.24], [3.257, 7.303, 9.655], [9.702, 10.658, 4.667], [2.747, 2.55, 3.306], [10.254, 8.381, 11.571], [9.55, 4.183, 4.449], [4.134, 10.619, 7.415], [1.05, 4.775, 9.013], [11.151, 6.045, 5.966], [9.713, 3.998, 7.559], [3.053, 3.612, 8.698], [4.533, 9.229, 9.285], [2.526, 7.529, 5.978], [5.396, 0.719, 8.976], [11.609, 6.65, 0.556], [10.131, 5.146, 1.414], [1.987, 4.714, 2.743], [9.728, 2.368, 0.197], [1.61, 8.993, 9.473], [0.26, 2.541, 0.063], [7.557, 7.705, 9.209], [4.043, 10.205, 4.488], [6.318, 2.644, 8.016], [0.805, 6.804, 7.591], [8.783, 4.415, 11.483], [6.228, 4.833, 8.998], [4.91, 11.413, 2.547], [6.949, 10.644, 8.757], [3.865, 1.996, 10.339], [10.547, 7.895, 4.737], [10.998, 11.706, 2.043], [4.835, 1.892, 2.415], [0.886, 4.786, 11.354], [4.714, 3.151, 0.354], [4.243, 5.811, 8.122], [7.134, 4.474, 3.883], [8.633, 9.043, 6.97], [11.147, 11.684, 9.69], [2.976, 4.882, 0.59], [11.842, 0.662, 5.907], [0.623, 1.826, 2.307], [7.805, 6.011, 6.585], [10.144, 1.871, 9.856], [1.792, 9.392, 0.114], [8.997, 1.824, 4.373], [8.761, 6.236, 2.86], [5.745, 8.388, 6.852], [8.539, 2.127, 8.144], [2.46, 6.867, 3.585], [11.341, 9.815, 7.26], [11.498, 3.91, 2.877], [3.271, 2.869, 5.577], [5.21, 6.267, 5.043], [11.459, 10.505, 11.837], [6.057, 6.624, 0.286], [9.258, 0.12, 7.244], [6.485, 6.21, 2.485], [3.737, 7.069, 0.093], [1.996, 11.217, 7.906], [9.348, 5.446, 9.358], [7.515, 8.37, 4.381], [6.775, 10.964, 5.682], [0.179, 9.218, 3.554], [5.645, 3.304, 5.888]]}}, "run_times": ["melt and quenches on learned NEPs in LAMMPS, and an anneal on PET-MAD-S 1.6, 6 runs (107 to 112 atoms): 2,361 to 6,845 s each on 4 vCPUs (AMD EPYC, Intel Xeon).", "r²SCAN+rVV10 relaxation in VASP, 6 runs (107 to 112 atoms): 391 to 714 s each on 16 vCPUs (AMD EPYC, Intel Xeon).", "r²SCAN response to a field in VASP, 4 runs (107 atoms): 879 to 3,147 s each on 16 vCPUs (AMD EPYC, Intel Xeon).", "r²SCAN+rVV10 force constants in VASP, 4 runs (107 atoms): 812 to 1,163 s each on 16 vCPUs (AMD EPYC).", "r²SCAN+rVV10 elastic constants in VASP, 6 runs (107 to 112 atoms): 846 to 1,286 s each on 16 vCPUs (AMD EPYC, Intel Xeon).", "HSE06 levels in VASP, 4 runs (107 atoms): 126 to 250 s each on 16 vCPUs (AMD EPYC, Intel Xeon).", "r²SCAN optical spectrum in VASP, 4 runs (107 atoms): 522 to 791 s each on 16 vCPUs (AMD EPYC, Intel Xeon)."]}